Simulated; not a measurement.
{"formula": "Co3Rh2Se8", "space_group": "C2/m", "property": "altermagnetism and spin splitting", "method": {"name": "r²SCAN", "program": "dft", "known_error": "Its classing of a given order agreed with a second analysis for all 137 antiferromagnets in our tests, so it is as sure as the calculated order and structure."}, "notes": ["The remaining notes are on the crystal's structure and ground state.", "A non-collinear magnetic order, of which none was calculated, may be lower.", "Without a U, r²SCAN can turn an insulating sulfide or selenide with moments into a metal, as r²SCAN did GaV₄S₈ in our tests, though most such metals had no gap in HSE06 either.", "r²SCAN can give a metal moments that are too large, or that the real one lacks, and can choose the wrong order."], "structure": {"cell": {"a": 10.483, "b": 7.272, "c": 8.135, "beta": 129.78}, "sites": [["Co", "2a", 0, 0, 0], ["Co", "4h", 0, 0.2594, 0.5], ["Rh", "4i", 0.2611, 0, 0.007], ["Se", "4i", 0.0347, 0, 0.341], ["Se", "4i", 0.4555, 0, 0.6508], ["Se", "8j", 0.2166, 0.2482, 0.1782]], "relaxed_in": "r²SCAN", "starting_structure": "a calculated one, made by putting other elements into a structure from the Materials Project or the Crystallography Open Database and relaxing it with the learned potential PET-OMat"}, "values": {"is_altermagnet": false, "largest_spin_moment_within_a_sphere_μB": 2.01}, "ground_state": {"method": "r²SCAN", "program": "dft", "energy_above_hull_meV_per_atom": 36, "magnetic_order": "antiferromagnetic"}, "notes_on_the_results": {"notes": ["In the calculated order, spins are opposed in all of the Co1–Co1 pairs at 6.38 Å and in all at 7.23 Å. An element's sites are numbered as they come in the structure. The real crystal's pattern can be another.", "It isn't an altermagnet, since a translation takes one spin's atoms to the other's, which makes the two spins' bands the same at every k-point. None of the orders that were searched is one."]}}